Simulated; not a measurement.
{"formula": "CaNi2Ge2", "space_group": "I4/mmm", "property": "relaxed structure and formation energy", "method": {"name": "r²SCAN", "program": "dft", "known_error": "On alloys and other crystals with few anions or none in our tests, it missed measured formation enthalpies by 0.05 eV per atom and volumes by 1.5% on average."}, "notes": ["A learned potential took the relaxation's first steps, and DFT finished it. No distortion of lower symmetry was looked for, except any that an order of spins or orbitals brings, so the crystal may be unstable against one.", "The hull is built from a list of measured and predicted phases of these elements, in the same method. Most of those were relaxed by a learned potential and then loosely by DFT, which in a few left the potential's cell as it was.", "In our tests the cohesive energies of 22 transition metals missed by 0.4 eV per atom on average, and a compound carries its elements' errors in proportion.", "The states at the Fermi level are averaged over about 0.1 eV.", "The formation energy is relative to fcc Ca, ferromagnetic fcc Ni and diamond Ge."], "values": {"formation_energy_eV_per_atom": -0.558, "energy_above_hull_meV_per_atom": 0, "cohesive_energy_eV_per_atom": 4.39, "band_gap_eV": 0.0, "states_at_fermi_level_per_eV_per_atom": 0.58, "unenhanced_sommerfeld_coefficient_mJ_per_K2_per_mol_of_atoms": 1.38, "density_g_per_cm3": 6.15, "volume_Å3_per_atom": 16.35, "magnetic_order": "none", "dimensions_of_bonding": 3, "is_polar": false, "nearest_neighbours_Å": {"Ni–Ge": 2.34, "Ca–Ge": 3.15}, "neighbours": {"Ca": "8 Ge at 3.15 Å and 8 Ni at 3.21 Å [2 more Ge at 3.67 Å]", "Ni": "4 Ge at 2.34 Å, 4 Ni at 2.86 Å and 4 Ca at 3.21 Å", "Ge": "4 Ni at 2.34 Å, 1 Ge at 2.63 Å and 4 Ca at 3.15 Å [1 more Ca at 3.67 Å]"}, "lowest_mixture_of_other_formulas": [{"formula": "Ca2Ni5Ge4", "space_group": "C2/m", "share_of_atoms": 0.733, "formation_energy_eV_per_atom": -0.496, "structure_is_by_analogy": true}, {"formula": "CaNiGe2", "space_group": "Cmcm", "share_of_atoms": 0.267, "formation_energy_eV_per_atom": -0.57, "structure_is_from": "the Materials Project"}], "energy_above_that_mixture_meV_per_atom": -43}, "structure": {"cell": {"a": 4.049, "c": 9.97}, "sites": [["Ca", "2a", 0, 0, 0], ["Ni", "4d", 0, 0.5, 0.25], ["Ge", "4e", 0, 0, 0.3681]], "relaxed_in": "r²SCAN", "before_relaxation": {"source": "a calculated one from the Materials Project", "space_group": "I4/mmm", "cell": {"a": 4.053, "c": 9.977}, "sites": [["Ca", "2a", 0, 0, 0], ["Ni", "4d", 0, 0.5, 0.25], ["Ge", "4e", 0, 0, 0.368]]}}, "notes_on_the_results": {"notes": ["Another structure of this formula, one built by analogy with a form of CaPt₂Ge₂, in space group P4/nmm, lies 26 meV per atom above the crystal.", "The relaxed crystal is itself among the listed phases, one from the Materials Project, and the Materials Project or the COD lists a sample in its space group.", "No lower state came from starting with parallel or opposed spins."]}, "run_times": {"relaxation_and_ground_state": ["r²SCAN single point, 12 runs: from 4 s (5 atoms, 392 k-points, light settings) to 35 s (5 atoms, 400 k-points, spin-polarised, light settings) on 4 vCPUs, summing to 4.5 min.", "r²SCAN relaxation, 2 runs (5 atoms, 512 k-points, spin-polarised, 5 steps): 55 to 99 s each on 4 vCPUs.", "r²SCAN single point with band energies (5 atoms, 512 k-points, bands at 284 k-points): 11 s on 4 vCPUs (AMD EPYC).", "Together these used 29 vCPU-minutes."]}}